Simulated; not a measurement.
{"formula": "YbMgNiH4", "space_group": "P2_13", "property": "piezoelectric response", "method": {"name": "r²SCAN, from the Berry phases and stresses of strained cells, the Born charges and the vibrations at Γ, at 0 K", "program": "dft", "known_error": "In our tests of r²SCAN on three crystals like wurtzite, d₃₃ was 2 to 20% from the measured one, and a soft crystal's coefficients, or those whose electrons' and atoms' parts largely cancel, can be much further off."}, "notes": ["The H nuclei's zero-point motion is left out, and can change the response greatly where a hydrogen bond is short or a group of atoms turns easily.", "The coefficients are the independent ones of one domain, in Voigt's notation, with x along a and y in the plane of a and b. e is for a held strain, and d for a free crystal. Both change sign in the inverted crystal.", "The values leave out spin–orbit coupling.", "The remaining notes are on the crystal's structure and ground state.", "r²SCAN binds trivalent Yb too weakly, by about 0.6 eV for each Yb atom beyond its usual error, and divalent YbCl₂ by 0.4, in our tests against measurement.", "r²SCAN puts ytterbium's filled 4f states too high, so the real gap may be much wider than r²SCAN's.", "With spin–orbit coupling a gap in r²SCAN is usually too narrow, so it needn't be nearer the real one than the gap without."], "values": {"largest_longitudinal_e_C_per_m2": 0.13, "largest_longitudinal_d_pC_per_N": 1.6, "largest_shear_d_pC_per_N": 2.7, "size_of_hydrostatic_d_pC_per_N": 0.0, "largest_longitudinal_g_mV_m_per_N": 4.3, "largest_thickness_coupling_k2_percent": 0.0, "largest_shear_thickness_coupling_k2_percent": 0.1, "largest_clamped_film_e31f_C_per_m2": 0.11, "largest_harvesting_figure_GPa": 0.03, "e_C_per_m2": {"e14": 0.11}, "d_pC_per_N": {"d14": 2.7}, "elastic_constants_GPa": {"C11": 90.1, "C12": 36.1, "C44": 39.8}}, "structure": {"cell": {"a": 6.608}, "sites": [["Yb", "4a", 0.3501, 0.3501, 0.3501], ["Mg", "4a", 0.6585, 0.6585, 0.6585], ["Ni", "4a", 0.0444, 0.0444, 0.0444], ["H", "4a", 0.9069, 0.9069, 0.9069], ["H", "12b", 0.0604, 0.5584, 0.2408]], "relaxed_in": "r²SCAN", "starting_structure": "a calculated one from the Materials Project"}, "ground_state": {"method": "r²SCAN", "program": "dft", "energy_above_hull_meV_per_atom": 24, "magnetic_order": "none"}, "notes_on_the_results": {"notes": ["The longitudinal e is largest in size along [111], at +0.13 C/m². Of that, +0.05 comes from the electrons with the atoms held, and +0.08 from the atoms' shifts, to which the vibration at 294 cm⁻¹ (78% Mg and 20% Ni, by kinetic energy) gives +0.13.", "A plate's most nearly longitudinal thickness vibration has a coupling k² of under 0.1%, however the plate is cut. A shear thickness vibration's k² is up to 0.1%, with the normal along (x, y, z) = (0.71, 0.00, 0.71). Its motion is along (x, y, z) = (0.00, 1.00, 0.00), with an e of 0.11 C/m² in size and a stiffness at zero field of 39.8 GPa. The static permittivity along that normal is 41.9.", "In a film that its substrate holds in the plane, the transverse coefficient e₃₁,f, which is the charge on its faces for a stretch in the plane, is up to 0.11 C/m² in size, with the film's normal along [001]. With that normal, e₃₁,f is −0.11 C/m² for a stretch along (x, y, z) = (0.71, −0.71, 0.00), against +0.11 for one across that. Of the −0.11, −0.05 comes from the electrons with the atoms held, and −0.06 from the atoms' shifts, to which the vibration at 294 cm⁻¹ (78% Mg and 20% Ni, by kinetic energy) gives −0.11. The harvesting figure e₃₁,f²/ε is under 0.1 GPa.", "In size, the largest longitudinal d is 1.6 pC/N, along [111]. The largest voltage coefficient g of a plate with electrodes on its faces, which is d over the free crystal's permittivity, both along its normal, is 4.3 mV m/N, along [111]. The largest shear coefficient of any cut is 2.7 pC/N in size, with the field along [001], and the shear in the plane normal to the field. The crystal isn't polar, so an equal pressure on all sides gives no polarisation."]}, "run_times": {"this_property": ["r²SCAN DFPT Γ-point phonons, permittivity and Born charges with their ground state (28 atoms, 128 k-points, 360-point k-mesh for the field's response in a reduced basis): 62 min on 16 vCPUs (Intel Xeon).", "r²SCAN single point with Berry-phase polarisation, 3 runs (28 atoms, 7×7×7 k-mesh): 88 s to 4.4 min each on 16 vCPUs (Intel Xeon), summing to 9.4 min.", "Together these used 19 vCPU-hours."]}}